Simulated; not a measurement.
{"formula": "SrRhAsO6", "space_group": "P312", "property": "altermagnetism and spin splitting", "method": {"name": "r²SCAN", "program": "dft", "known_error": "Its classing of a given order agreed with a second analysis for all 137 antiferromagnets in our tests, so it is as sure as the calculated order and structure."}, "notes": ["The remaining notes are on the crystal's structure and ground state.", "r²SCAN can choose the wrong magnetic order, or give one to a crystal that really has none."], "caution": "The crystal's structure or ground state is in some doubt; see the notes after the results.", "values": {"is_altermagnet": false, "largest_spin_moment_within_a_sphere_μB": 0.89}, "structure": {"cell": {"a": 5.034, "c": 5.398}, "sites": [["Sr", "1a", 0, 0, 0], ["Rh", "1d", "1/3", "2/3", 0.5], ["As", "1f", "2/3", "1/3", 0.5], ["O", "6l", 0.3897, 0.0164, 0.3043]], "relaxed_in": "r²SCAN", "starting_structure": "a calculated one from the Alexandria database"}, "ground_state": {"method": "r²SCAN", "program": "dft", "energy_above_hull_meV_per_atom": 89, "magnetic_order": "antiferromagnetic"}, "notes_on_the_results": {"notes": ["In the calculated order, spins are parallel out to 5.03 Å, and opposed in all of the Rh–Rh pairs at 5.40 Å and in all at 7.38 Å. The real crystal's pattern can be another.", "It isn't an altermagnet, since a translation takes one spin's atoms to the other's, which makes the two spins' bands the same at every k-point. None of the orders that were searched is one.", "The remaining notes are on the crystal's structure and ground state.", "Without a U, the gap in r²SCAN of a compound with moments on an open d shell can be several times too narrow.", "The ground state leaves out spin–orbit coupling, which is strong on Rh, and can change or remove the moments, and with them the order and any gap."]}}